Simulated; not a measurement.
{"formula": "TaPd4In", "space_group": "C2/m", "property": "plasma frequency and Fermi velocity", "method": {"name": "r²SCAN", "program": "The DFT code and BoltzTraP2 26.3.1", "known_error": "In our tests on 28 metals, its plasma frequencies missed the measured ones by 13% in the median and were mostly too high, most of all in the magnets Fe and FeSn, at 1.7 and 2.6 times the measured."}, "notes": ["BoltzTraP2 interpolated the bands from 1528 irreducible k-points. The sums over the Fermi surface are at 300 K, without spin–orbit coupling. The plasma frequency is Drude's, unscreened. All electrons are taken to have one mean free path λ, which isn't calculated. Correlations that make electrons heavier are left out."], "values": {"plasma_frequency_eV": 4.39, "rms_fermi_velocity_1e5_m_per_s": 4.62, "resistivity_times_mean_free_path_1e-16_ohm_m2": 13.1, "lowest_plasma_frequency_eV": 3.55, "highest_plasma_frequency_eV": 4.81, "resistivity_times_mean_free_path_along_best_axis_1e-16_ohm_m2": 11.3, "resistivity_times_mean_free_path_along_worst_axis_1e-16_ohm_m2": 19.0}, "structure": {"cell": {"a": 9.372, "b": 3.007, "c": 7.445, "beta": 113.37}, "sites": [["Ta", "2a", 0, 0, 0], ["Pd", "4i", 0.3341, 0, 0.1603], ["Pd", "4i", 0.3386, 0, 0.6766], ["In", "2c", 0, 0, 0.5]], "relaxed_in": "r²SCAN", "starting_structure": "a calculated one from the Alexandria database"}, "ground_state": {"method": "r²SCAN", "program": "dft", "energy_above_hull_meV_per_atom": 67, "magnetic_order": "none"}, "notes_on_the_results": {"notes": ["The plasma frequency is 4.81 eV along b, 4.69 at 2° from c and 3.55 at 2° from the normal to the bc plane, with a root mean square of 4.39. On their own k-mesh, these sums have 0.55 states per eV and atom at the Fermi level.", "The resistivity times λ is 11.3 × 10⁻¹⁶ Ω m² along b, 11.4 along c and 19.0 normal to the bc plane, with a harmonic mean of 13.1."]}, "run_times": {"this_property": ["r²SCAN single point with band energies (6 atoms, 540 k-points, bands at 198 k-points): 27 s on 4 vCPUs (AMD EPYC).", "r²SCAN single point with band energies, 4 runs (6 atoms, 540 k-points): from 11 s (bands at 551 k-points) to 17 s (bands at 1,528 k-points) on 16 vCPUs (AMD EPYC), summing to 52 s.", "BoltzTraP2, band interpolation and Boltzmann transport, 3 runs (6 atoms, 5 bands): from 5 s (198 irreducible k-points) to 15 s (1,528 irreducible k-points) on 4 vCPUs (AMD EPYC), summing to 27 s.", "Together these used 17 vCPU-minutes."]}}